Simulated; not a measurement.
{"material": "amorphous Si₀.₈In₀.₂O₁.₉ on Si", "family": "amorphous insulators on silicon, germanium and other cubic channels", "design": {"channel": "Si", "host": "Si", "guest": "In", "share": 0.2, "nitrogen": 0}, "what": "one periodic stack of amorphous Si₀.₈In₀.₂O₁.₉ and Si(001), with two interfaces", "formula": "In8O92Si120", "method": "A stack is periodic, with two abrupt interfaces on Si(001), and has no native oxide, interlayer, hydrogen or fixed charge. The insulator has just enough extra anions to take the electrons of the faces' cut bonds. The insulator was melted and quenched between the faces by the learned potential PET-MAD, with every mass set to 25 u, under restraints that keep the channel whole, its back bonds free of anions, the anions apart and the film unpolarised. Then r²SCAN relaxed it for up to about eight steps at one k-point, with the channel's inner planes held, and lined up the two sides by the potentials at their atoms. The insulator's edges are medians over 6 cells of the glass alone, which PET-MAD quenched and r²SCAN relaxed. They are from PBE0 with 1/ε∞ of exact exchange, in one snapshot of PET-MAD's zero-point and 300 K vibrations. The channel's edges are HSE06's at r²SCAN's lattice, with the valence edge raised as spin–orbit coupling raises r²SCAN's. The code is our DFT code, but for the channel's lattice and spin–orbit shift and the glass's ε∞, which are VASP's.", "check_against_measurements": {"summary": "This method failed its check, against internal photoemission from one group on 12 channels and photoemission from seven groups on silicon. Between channels, a change in the insulator's conduction edge over the channel's valence edge was 0.68 eV off (root mean square), where 0.5 was allowed and predicting no change gives 0.70. A change of insulator was 0.69 eV off for electrons, against 0.64, and 0.87 for holes, against 0.92. Without silica, both were about twice as far off as predicting no change. Against internal photoemission, the conduction edges of insulators other than silica lay 0.5 eV too low on silicon, on average, and 0.5 eV too high on germanium. Barriers for holes were 0.7 eV too high on average, and Al₂O₃'s and HfO₂'s on silicon 0.9 to 2.3 eV too high. Nine of the alloy channels weren't compared, SiGe among them. The channel's gap, which the barrier for electrons subtracts, is unchecked, as are the density, the permittivity and the bonds.", "properties": {}}, "caveats": ["The potential feels no long-range field, and it sets where the ions near the interface end up, and so the interface's dipole. Melting eight pairs again in r²SCAN moved their mean barriers by up to 0.7 eV, and the standard errors leave that out.", "A stack has a gap if r²SCAN gives it over 0.3 eV at its one k-point. The others are averaged in, and the mean is unsound if they are the majority.", "By our own rule, a cell is partly crystallised if its cations' strongest Bragg peak is over half a perfect crystal's. Glassy ones have 0.15 to 0.4 of it, and some lie between.", "The hybrid's gaps of these glasses can miss those of real films by about 2 eV either way. Silica's is 9.9 eV against a measured 8.9 (Afanas'ev and Stesmans, 2000)."], "against_photoemission": "This very pair wasn't compared. In the check's SiO₂ on Si, the insulator's conduction edge over the channel's valence edge is 0.11 eV below the median of 3 series of measurements (whose values span 0.2 eV), and the barrier for holes is 1.13 eV above the median of 5 series of measurements (whose values span 0.5 eV). This design may miss by another amount.", "this_stack": {"electron_barrier_ev": null, "hole_barrier_ev": null, "r2scan_gap_at_one_k_point_ev": 0.016}, "mean_of_all_stacks": {"electron_barrier_ev": null, "hole_barrier_ev": null, "percent_with_a_gap": 20.0}, "partly_crystallised": false, "strongest_bragg_peak_of_the_cations": 0.235, "mean_atom_of_the_channel_faces": {"bonds_to_insulator_anions": 2.125, "bonds_to_insulator_cations": 0.0, "bonds_along_the_face": 0.0, "share_with_under_four_bonds": 0.0}, "largest_force_left_ev_angstrom": 0.074, "quench_ps": 13.8, "structure_from_learned_potential": {"lattice_angstrom": [[10.88, 0.0, 0.0], [0.0, 10.88, 0.0], [0.0, 0.0, 31.479]], "sites_fractional": [["Si", 0.9727, 0.9916, 0.437], ["Si", 0.2868, 0.2862, 0.4289], ["Si", 0.9781, 0.4771, 0.431], ["Si", 0.2595, 0.7868, 0.43], ["Si", 0.4791, 0.9791, 0.4301], ["Si", 0.7607, 0.2801, 0.4319], ["Si", 0.481, 0.5066, 0.4299], ["Si", 0.7841, 0.7632, 0.4316], ["Si", 0.1259, 0.3744, 0.3888], ["Si", 0.3815, 0.1301, 0.3876], ["Si", 0.1194, 0.895, 0.3891], ["Si", 0.3644, 0.637, 0.3877], ["Si", 0.6264, 0.3927, 0.3885], ["Si", 0.868, 0.1298, 0.3911], ["Si", 0.6272, 0.8679, 0.3907], ["Si", 0.8859, 0.6272, 0.3866], ["Si", 0.0002, 0.2465, 0.3467], ["Si", 0.2514, 0.0084, 0.3453], ["Si", 0.0079, 0.7565, 0.3454], ["Si", 0.247, 0.5024, 0.3455], ["Si", 0.5073, 0.2562, 0.3458], ["Si", 0.7475, 0.0, 0.3472], ["Si", 0.5017, 0.75, 0.3455], ["Si", 0.7542, 0.5074, 0.3446], ["Si", 0.125, 0.125, 0.3024], ["Si", 0.375, 0.375, 0.3024], ["Si", 0.125, 0.625, 0.3024], ["Si", 0.375, 0.875, 0.3024], ["Si", 0.625, 0.125, 0.3024], ["Si", 0.875, 0.375, 0.3024], ["Si", 0.625, 0.625, 0.3024], ["Si", 0.875, 0.875, 0.3024], ["Si", 0.0, 0.0, 0.2592], ["Si", 0.25, 0.25, 0.2592], ["Si", 0.0, 0.5, 0.2592], ["Si", 0.25, 0.75, 0.2592], ["Si", 0.5, 0.0, 0.2592], ["Si", 0.75, 0.25, 0.2592], ["Si", 0.5, 0.5, 0.2592], ["Si", 0.75, 0.75, 0.2592], ["Si", 0.125, 0.375, 0.216], ["Si", 0.375, 0.125, 0.216], ["Si", 0.125, 0.875, 0.216], ["Si", 0.375, 0.625, 0.216], ["Si", 0.625, 0.375, 0.216], ["Si", 0.875, 0.125, 0.216], ["Si", 0.625, 0.875, 0.216], ["Si", 0.875, 0.625, 0.216], ["Si", 0.0, 0.25, 0.1728], ["Si", 0.25, 0.0, 0.1728], ["Si", 0.0, 0.75, 0.1728], ["Si", 0.25, 0.5, 0.1728], ["Si", 0.5, 0.25, 0.1728], ["Si", 0.75, 0.0, 0.1728], ["Si", 0.5, 0.75, 0.1728], ["Si", 0.75, 0.5, 0.1728], ["Si", 0.125, 0.125, 0.1296], ["Si", 0.375, 0.375, 0.1296], ["Si", 0.125, 0.625, 0.1296], ["Si", 0.375, 0.875, 0.1296], ["Si", 0.625, 0.125, 0.1296], ["Si", 0.875, 0.375, 0.1296], ["Si", 0.625, 0.625, 0.1296], ["Si", 0.875, 0.875, 0.1296], ["Si", 0.9987, 0.0006, 0.0852], ["Si", 0.2536, 0.2455, 0.0848], ["Si", 0.9999, 0.4963, 0.0881], ["Si", 0.2528, 0.7475, 0.0869], ["Si", 0.4973, 0.0047, 0.0828], ["Si", 0.755, 0.2438, 0.0872], ["Si", 0.5008, 0.4999, 0.0872], ["Si", 0.745, 0.7538, 0.0836], ["Si", 0.1168, 0.3631, 0.0456], ["Si", 0.377, 0.1344, 0.0349], ["Si", 0.1127, 0.8582, 0.0463], ["Si", 0.3811, 0.6241, 0.0434], ["Si", 0.6265, 0.372, 0.0476], ["Si", 0.8779, 0.1242, 0.0417], ["Si", 0.6167, 0.8769, 0.0369], ["Si", 0.8786, 0.6226, 0.0452], ["Si", 0.9862, 0.2906, 0.9865], ["Si", 0.2883, 0.005, 0.9813], ["Si", 0.0292, 0.7101, 0.001], ["Si", 0.2344, 0.5079, 0.0083], ["Si", 0.5405, 0.2468, 0.994], ["Si", 0.7326, 0.0223, 0.9964], ["Si", 0.4537, 0.7777, 0.9953], ["Si", 0.7674, 0.476, 0.0062], ["O", 0.3269, 0.8625, 0.9958], ["O", 0.0513, 0.3962, 0.9547], ["O", 0.1565, 0.4949, 0.744], ["O", 0.549, 0.327, 0.949], ["O", 0.4369, 0.029, 0.668], ["O", 0.0585, 0.9174, 0.5428], ["O", 0.5476, 0.4972, 0.8058], ["Si", 0.6797, 0.8912, 0.5422], ["Si", 0.6669, 0.9636, 0.7862], ["O", 0.6824, 0.1092, 0.8664], ["Si", 0.442, 0.7406, 0.8962], ["O", 0.7064, 0.5118, 0.9601], ["In", 0.5828, 0.0084, 0.6271], ["O", 0.0787, 0.8848, 0.7681], ["O", 0.4192, 0.5279, 0.5749], ["O", 0.9731, 0.1381, 0.56], ["In", 0.4297, 0.2351, 0.6765], ["O", 0.0419, 0.5382, 0.4719], ["O", 0.9615, 0.7313, 0.957], ["Si", 0.5547, 0.1254, 0.8426], ["Si", 0.0516, 0.4753, 0.6162], ["In", 0.9222, 0.6889, 0.6527], ["Si", 0.1192, 0.6355, 0.5011], ["Si", 0.6587, 0.2765, 0.59], ["O", 0.1774, 0.5147, 0.5921], ["O", 0.0814, 0.3016, 0.7031], ["O", 0.1099, 0.067, 0.7148], ["O", 0.524, 0.585, 0.4715], ["O", 0.0215, 0.6925, 0.5338], ["O", 0.5426, 0.0138, 0.807], ["O", 0.6683, 0.0361, 0.5314], ["O", 0.985, 0.1406, 0.6469], ["O", 0.8226, 0.8441, 0.5372], ["O", 0.2382, 0.2366, 0.4737], ["Si", 0.0157, 0.1695, 0.6964], ["Si", 0.5936, 0.1483, 0.5062], ["In", 0.4263, 0.9076, 0.7163], ["Si", 0.1068, 0.1087, 0.9163], ["Si", 0.8258, 0.2032, 0.7685], ["O", 0.7325, 0.3158, 0.7674], ["O", 0.0178, 0.7276, 0.7055], ["O", 0.6352, 0.594, 0.5455], ["O", 0.0291, 0.3342, 0.6028], ["O", 0.9813, 0.1764, 0.9525], ["O", 0.8653, 0.8975, 0.7287], ["Si", 0.0536, 0.4473, 0.7104], ["Si", 0.8196, 0.7402, 0.8219], ["O", 0.3935, 0.4181, 0.8604], ["Si", 0.2147, 0.4404, 0.7864], ["O", 0.8732, 0.7483, 0.8684], ["O", 0.143, 0.6176, 0.9913], ["O", 0.5504, 0.0452, 0.4666], ["O", 0.3895, 0.0288, 0.9441], ["Si", 0.065, 0.2123, 0.8232], ["Si", 0.1891, 0.3674, 0.9358], ["In", 0.9418, 0.4888, 0.8902], ["O", 0.2897, 0.4337, 0.9669], ["O", 0.2106, 0.2235, 0.9332], ["O", 0.5978, 0.8069, 0.5081], ["O", 0.6359, 0.2599, 0.5404], ["O", 0.6276, 0.9062, 0.7389], ["O", 0.7798, 0.9794, 0.9493], ["O", 0.2895, 0.3391, 0.5475], ["O", 0.5645, 0.1931, 0.6178], ["Si", 0.6237, 0.6618, 0.5004], ["O", 0.1776, 0.7401, 0.4697], ["Si", 0.2871, 0.5214, 0.8668], ["O", 0.6803, 0.2211, 0.4683], ["O", 0.9237, 0.2188, 0.8068], ["O", 0.4404, 0.1693, 0.5167], ["Si", 0.5972, 0.6666, 0.6782], ["O", 0.0572, 0.211, 0.8743], ["Si", 0.3006, 0.2127, 0.5206], ["O", 0.1364, 0.103, 0.7985], ["Si", 0.3532, 0.0116, 0.8942], ["Si", 0.5637, 0.5429, 0.5879], ["Si", 0.2847, 0.4841, 0.5589], ["O", 0.6295, 0.4773, 0.8839], ["O", 0.1814, 0.4521, 0.8934], ["O", 0.2407, 0.5643, 0.5176], ["O", 0.7293, 0.8544, 0.8125], ["O", 0.7291, 0.7544, 0.68], ["O", 0.5348, 0.2563, 0.8182], ["Si", 0.0657, 0.0593, 0.5306], ["Si", 0.7404, 0.8946, 0.7018], ["O", 0.5492, 0.6933, 0.8633], ["O", 0.7379, 0.6094, 0.8179], ["O", 0.3505, 0.3783, 0.779], ["O", 0.8793, 0.8742, 0.4459], ["O", 0.4807, 0.7455, 0.6925], ["O", 0.857, 0.3589, 0.9963], ["Si", 0.9739, 0.8051, 0.7453], ["O", 0.3984, 0.8735, 0.8807], ["O", 0.9272, 0.5522, 0.6092], ["O", 0.7544, 0.077, 0.7783], ["O", 0.2054, 0.1084, 0.5376], ["O", 0.7279, 0.9992, 0.6682], ["O", 0.5797, 0.6317, 0.6285], ["O", 0.951, 0.8154, 0.6075], ["O", 0.3876, 0.3932, 0.4411], ["O", 0.0232, 0.0603, 0.4795], ["Si", 0.9589, 0.8141, 0.5574], ["O", 0.3017, 0.9707, 0.7565], ["O", 0.21, 0.0302, 0.8859], ["O", 0.6293, 0.5518, 0.708], ["O", 0.1501, 0.0146, 0.9629], ["O", 0.8721, 0.3774, 0.4449], ["O", 0.3313, 0.642, 0.8917], ["O", 0.2334, 0.5539, 0.8202], ["In", 0.7489, 0.491, 0.7512], ["O", 0.8899, 0.1783, 0.723], ["Si", 0.6637, 0.4023, 0.9268], ["Si", 0.1599, 0.008, 0.7595], ["In", 0.9083, 0.8614, 0.9178], ["O", 0.3688, 0.8823, 0.4439], ["O", 0.9801, 0.019, 0.8972], ["Si", 0.6129, 0.5702, 0.845], ["O", 0.6279, 0.4174, 0.6022], ["O", 0.6359, 0.1332, 0.9848], ["O", 0.7996, 0.2445, 0.6039], ["O", 0.4324, 0.1139, 0.8704], ["O", 0.9126, 0.719, 0.7825], ["O", 0.4872, 0.7423, 0.9458], ["O", 0.7458, 0.6668, 0.4694], ["O", 0.9153, 0.4836, 0.7222], ["In", 0.8285, 0.1404, 0.9058], ["Si", 0.9438, 0.2127, 0.6038], ["O", 0.7793, 0.3197, 0.914], ["Si", 0.4566, 0.3792, 0.8152], ["O", 0.0892, 0.5067, 0.6651], ["O", 0.126, 0.3414, 0.8082], ["O", 0.6225, 0.8694, 0.5883]]}, "structure_after_r2scan": {"lattice_angstrom": [[10.88, 0.0, 0.0], [0.0, 10.88, 0.0], [0.0, 0.0, 31.479]], "sites_fractional": [["Si", 0.9753, 0.9881, 0.4383], ["Si", 0.2896, 0.284, 0.4299], ["Si", 0.9789, 0.474, 0.4321], ["Si", 0.2623, 0.785, 0.431], ["Si", 0.4818, 0.9751, 0.4313], ["Si", 0.7626, 0.2778, 0.4325], ["Si", 0.4827, 0.5038, 0.4308], ["Si", 0.7877, 0.7605, 0.4321], ["Si", 0.1274, 0.3723, 0.3896], ["Si", 0.3839, 0.1282, 0.3883], ["Si", 0.1216, 0.8929, 0.3897], ["Si", 0.3661, 0.635, 0.3884], ["Si", 0.6276, 0.3904, 0.389], ["Si", 0.8707, 0.1275, 0.3919], ["Si", 0.6293, 0.8654, 0.3911], ["Si", 0.8881, 0.6245, 0.3867], ["Si", 0.0005, 0.2461, 0.3471], ["Si", 0.2523, 0.0082, 0.3458], ["Si", 0.0083, 0.7561, 0.3458], ["Si", 0.2472, 0.5017, 0.3461], ["Si", 0.5073, 0.2555, 0.3461], ["Si", 0.7485, 0.9994, 0.3477], ["Si", 0.5019, 0.7494, 0.3459], ["Si", 0.7539, 0.5065, 0.345], ["Si", 0.125, 0.125, 0.3024], ["Si", 0.375, 0.375, 0.3024], ["Si", 0.125, 0.625, 0.3024], ["Si", 0.375, 0.875, 0.3024], ["Si", 0.625, 0.125, 0.3024], ["Si", 0.875, 0.375, 0.3024], ["Si", 0.625, 0.625, 0.3024], ["Si", 0.875, 0.875, 0.3024], ["Si", 0.0, 0.0, 0.2592], ["Si", 0.25, 0.25, 0.2592], ["Si", 0.0, 0.5, 0.2592], ["Si", 0.25, 0.75, 0.2592], ["Si", 0.5, 0.0, 0.2592], ["Si", 0.75, 0.25, 0.2592], ["Si", 0.5, 0.5, 0.2592], ["Si", 0.75, 0.75, 0.2592], ["Si", 0.125, 0.375, 0.216], ["Si", 0.375, 0.125, 0.216], ["Si", 0.125, 0.875, 0.216], ["Si", 0.375, 0.625, 0.216], ["Si", 0.625, 0.375, 0.216], ["Si", 0.875, 0.125, 0.216], ["Si", 0.625, 0.875, 0.216], ["Si", 0.875, 0.625, 0.216], ["Si", 0.0, 0.25, 0.1728], ["Si", 0.25, 0.0, 0.1728], ["Si", 0.0, 0.75, 0.1728], ["Si", 0.25, 0.5, 0.1728], ["Si", 0.5, 0.25, 0.1728], ["Si", 0.75, 0.0, 0.1728], ["Si", 0.5, 0.75, 0.1728], ["Si", 0.75, 0.5, 0.1728], ["Si", 0.125, 0.125, 0.1296], ["Si", 0.375, 0.375, 0.1296], ["Si", 0.125, 0.625, 0.1296], ["Si", 0.375, 0.875, 0.1296], ["Si", 0.625, 0.125, 0.1296], ["Si", 0.875, 0.375, 0.1296], ["Si", 0.625, 0.625, 0.1296], ["Si", 0.875, 0.875, 0.1296], ["Si", 0.0011, 0.0008, 0.0855], ["Si", 0.2532, 0.2456, 0.0851], ["Si", 0.9985, 0.4964, 0.088], ["Si", 0.2552, 0.7453, 0.0876], ["Si", 0.4967, 0.0054, 0.083], ["Si", 0.7546, 0.2445, 0.0875], ["Si", 0.5013, 0.4992, 0.0878], ["Si", 0.7444, 0.7533, 0.0839], ["Si", 0.1143, 0.3609, 0.0462], ["Si", 0.3773, 0.1361, 0.0354], ["Si", 0.1126, 0.8537, 0.0475], ["Si", 0.3797, 0.6201, 0.044], ["Si", 0.6253, 0.3718, 0.0481], ["Si", 0.8741, 0.1188, 0.0428], ["Si", 0.613, 0.8737, 0.0377], ["Si", 0.8759, 0.6223, 0.0453], ["Si", 0.9858, 0.291, 0.9876], ["Si", 0.2867, 0.0068, 0.9834], ["Si", 0.0277, 0.7083, 0.0015], ["Si", 0.232, 0.5052, 0.0097], ["Si", 0.5411, 0.2458, 0.9951], ["Si", 0.7284, 0.0174, 0.9982], ["Si", 0.4478, 0.7768, 0.9975], ["Si", 0.767, 0.4739, 0.0069], ["O", 0.3218, 0.8641, 0.9999], ["O", 0.0467, 0.3954, 0.955], ["O", 0.146, 0.4948, 0.747], ["O", 0.5495, 0.3252, 0.9499], ["O", 0.4344, 0.0189, 0.6622], ["O", 0.0645, 0.9126, 0.5463], ["O", 0.5389, 0.494, 0.8072], ["Si", 0.6862, 0.8847, 0.5424], ["Si", 0.66, 0.9655, 0.7861], ["O", 0.6651, 0.1047, 0.8709], ["Si", 0.4366, 0.7362, 0.8978], ["O", 0.7074, 0.5087, 0.9606], ["In", 0.59, 0.0021, 0.6248], ["O", 0.0704, 0.8885, 0.7728], ["O", 0.4258, 0.5253, 0.5742], ["O", 0.9781, 0.1321, 0.5621], ["In", 0.3941, 0.2207, 0.6571], ["O", 0.0434, 0.5352, 0.4728], ["O", 0.9643, 0.7353, 0.9575], ["Si", 0.5429, 0.1193, 0.8435], ["Si", 0.0641, 0.4688, 0.617], ["In", 0.9264, 0.6795, 0.6555], ["Si", 0.123, 0.6317, 0.5014], ["Si", 0.6649, 0.2731, 0.59], ["O", 0.1864, 0.5098, 0.5918], ["O", 0.0703, 0.3005, 0.7073], ["O", 0.1019, 0.0677, 0.7188], ["O", 0.5283, 0.5804, 0.4724], ["O", 0.0284, 0.6876, 0.5354], ["O", 0.5348, 0.0049, 0.8093], ["O", 0.6714, 0.0308, 0.5335], ["O", 0.983, 0.1382, 0.6493], ["O", 0.8295, 0.8402, 0.5374], ["O", 0.242, 0.2313, 0.4745], ["Si", 0.008, 0.1675, 0.6989], ["Si", 0.598, 0.1426, 0.507], ["In", 0.4226, 0.9034, 0.7119], ["Si", 0.0993, 0.1067, 0.9196], ["Si", 0.8289, 0.2001, 0.7723], ["O", 0.7689, 0.3332, 0.7789], ["O", 0.0235, 0.7378, 0.7063], ["O", 0.6434, 0.5903, 0.5458], ["O", 0.0402, 0.3266, 0.605], ["O", 0.9765, 0.1747, 0.9546], ["O", 0.8604, 0.8992, 0.7314], ["Si", 0.0553, 0.4482, 0.7095], ["Si", 0.8147, 0.7404, 0.8211], ["O", 0.3905, 0.4117, 0.8622], ["Si", 0.2063, 0.4348, 0.7881], ["O", 0.8701, 0.7431, 0.8676], ["O", 0.1422, 0.6161, 0.9931], ["O", 0.5547, 0.0384, 0.4681], ["O", 0.3859, 0.0234, 0.9452], ["Si", 0.0716, 0.1992, 0.8248], ["Si", 0.1855, 0.3641, 0.9375], ["In", 0.9411, 0.4507, 0.8779], ["O", 0.2867, 0.4307, 0.9684], ["O", 0.2052, 0.2192, 0.9375], ["O", 0.6032, 0.8021, 0.5083], ["O", 0.6415, 0.2553, 0.5406], ["O", 0.6234, 0.9065, 0.7391], ["O", 0.7765, 0.9715, 0.9515], ["O", 0.297, 0.3343, 0.5479], ["O", 0.5717, 0.1878, 0.6177], ["Si", 0.6293, 0.6573, 0.5005], ["O", 0.1798, 0.7382, 0.4706], ["Si", 0.2844, 0.5152, 0.8683], ["O", 0.6833, 0.2162, 0.4688], ["O", 0.9315, 0.1786, 0.8089], ["O", 0.4447, 0.1628, 0.5181], ["Si", 0.5998, 0.6607, 0.6785], ["O", 0.0651, 0.2083, 0.8761], ["Si", 0.3052, 0.2071, 0.5211], ["O", 0.158, 0.0989, 0.8014], ["Si", 0.345, 0.0056, 0.8956], ["Si", 0.57, 0.5392, 0.5877], ["Si", 0.2921, 0.4802, 0.558], ["O", 0.6321, 0.4741, 0.8838], ["O", 0.179, 0.4454, 0.8946], ["O", 0.2454, 0.5592, 0.517], ["O", 0.7332, 0.8619, 0.8125], ["O", 0.7308, 0.7483, 0.683], ["O", 0.5295, 0.251, 0.8186], ["Si", 0.0703, 0.0531, 0.5324], ["Si", 0.7383, 0.891, 0.7029], ["O", 0.5454, 0.6889, 0.8658], ["O", 0.7286, 0.6133, 0.8172], ["O", 0.3412, 0.3712, 0.7812], ["O", 0.8809, 0.8717, 0.4473], ["O", 0.4834, 0.7392, 0.6928], ["O", 0.8556, 0.3552, 0.999], ["Si", 0.9721, 0.8082, 0.7466], ["O", 0.3907, 0.8682, 0.882], ["O", 0.9378, 0.5427, 0.6122], ["O", 0.7309, 0.0915, 0.7793], ["O", 0.2097, 0.1042, 0.5392], ["O", 0.7269, 0.9933, 0.6685], ["O", 0.5863, 0.6262, 0.6288], ["O", 0.9501, 0.8044, 0.609], ["O", 0.3895, 0.391, 0.443], ["O", 0.0257, 0.053, 0.4816], ["Si", 0.9636, 0.8078, 0.559], ["O", 0.2975, 0.9565, 0.7536], ["O", 0.2, 0.0198, 0.8911], ["O", 0.6284, 0.5454, 0.709], ["O", 0.1451, 0.0132, 0.9681], ["O", 0.8725, 0.3755, 0.4466], ["O", 0.3275, 0.6355, 0.8937], ["O", 0.2271, 0.5469, 0.8222], ["In", 0.7591, 0.4931, 0.749], ["O", 0.8802, 0.176, 0.7249], ["Si", 0.6637, 0.4004, 0.927], ["Si", 0.1606, 0.0036, 0.7612], ["In", 0.9044, 0.8566, 0.9164], ["O", 0.3712, 0.8797, 0.4459], ["O", 0.9715, 0.0204, 0.8995], ["Si", 0.6086, 0.5678, 0.8452], ["O", 0.6315, 0.4129, 0.6025], ["O", 0.6373, 0.1325, 0.9859], ["O", 0.8056, 0.2445, 0.6046], ["O", 0.4164, 0.11, 0.8698], ["O", 0.9074, 0.7147, 0.7817], ["O", 0.4786, 0.7421, 0.9478], ["O", 0.7515, 0.6628, 0.4698], ["O", 0.916, 0.4997, 0.7133], ["In", 0.8138, 0.1321, 0.909], ["Si", 0.9491, 0.2094, 0.6051], ["O", 0.7794, 0.3152, 0.9155], ["Si", 0.4507, 0.3743, 0.8163], ["O", 0.1105, 0.4979, 0.6654], ["O", 0.1132, 0.3359, 0.8087], ["O", 0.6308, 0.8581, 0.5885]]}, "definitions": "The barrier for holes is the channel's valence edge less the insulator's, and that for electrons is the insulator's conduction edge less the channel's. By our own rule, the glass's valence edge passes over one filled level for every 20 anions, which in oxides usually puts it 0.2 to 0.7 eV under the highest, and with nitrogen can put it further. Its conduction edge passes over up to as many empty levels that are spread over fewer than ten atoms.", "notes_on_the_results": {"why_null": "Most of this design's stacks have no gap, so charge can cross their interfaces and pin the line-up. The mean barriers are left null, as are those of each stack with no gap."}, "run_times": ["r²SCAN and HSE06 on the channel's crystal in our DFT code (8 atoms): 26 s on 16 vCPUs (Intel Xeon).", "melt, quench and vibrations of the glass with PET-MAD, 6 runs (116 atoms): 4,463 to 4,695 s each on 4 vCPUs (AMD EPYC).", "r²SCAN relaxation of the glass in our DFT code, 6 runs (116 atoms): 132 to 743 s each on 16 vCPUs (AMD EPYC, Intel Xeon).", "levels of the glass in our DFT code, once with HSE06 and twice with dielectric-dependent PBE0, 6 runs (116 atoms): 223 to 407 s each on 16 vCPUs (AMD EPYC).", "melt and quench of the insulator on the channel with PET-MAD, 10 runs (220 atoms): 550 to 1,349 s each on 16 vCPUs (AMD EPYC, Intel Xeon).", "r²SCAN relaxation of the stack in our DFT code, 10 runs (220 atoms): 84 to 249 s each on 16 vCPUs (AMD EPYC, Intel Xeon)."]}